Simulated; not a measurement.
{"series": "Loss of SiMe3 from M(SiMe3)2 as a radical, in the gas", "what_changes": "the central atom, M", "about": "These values are gathered from the members' own records, and the series may have further members that aren't given here. A pair of members is compared in the methods that have both. The methods disagree on it if two put it in opposite orders, each by more than any stated margin, and it's otherwise too close to tell if one is within that margin. Signs are counted likewise. A percentage is null where the mean size is within the margin. Agreement between methods doesn't show that they're right.", "quantities": [{"quantity": "the reaction's enthalpy at 298 K, in kJ/mol", "methods_and_checks": ["Single points, in Gaussian bases, on PBE0-D3(BJ) structures, with shared vibrational and spin–orbit terms. CCSD(T) is in a triple-zeta basis, with MP2's correction to quadruple zeta. A member may never have been made. The check that follows covers only the members that are marked as within it. On 36 measured main-group bond enthalpies (nearly all to H, halogens or alkyls, and none of them to Ga or In), ωB97M-V is off by a mean of 10 kJ/mol (3.1%), and passes the marks that were set beforehand."], "members": [{"member": "Mg(SiMe3)2", "ωB97M-V": 228.6, "PBE0-D3(BJ)": 208.5, "r²SCAN-D4": 198.3, "ωB97M(2)": 223.2, "CCSD(T)": 228.8}, {"member": "Zn(SiMe3)2", "note": "It's within the check.", "ωB97M-V": 266.9, "PBE0-D3(BJ)": 247.2, "r²SCAN-D4": 242.2, "ωB97M(2)": 267.6, "CCSD(T)": 272.7}, {"member": "Se(SiMe3)2", "note": "It's within the check.", "ωB97M-V": 347.3, "PBE0-D3(BJ)": 338.6, "r²SCAN-D4": 329.6, "ωB97M(2)": 352.9, "CCSD(T)": 349.3}, {"member": "Te(SiMe3)2", "note": "It's within the check. Te(SiMe3) has a degenerate ground state, whose spin–orbit lowering (about 21 kJ/mol to first order) is treated only roughly, and may be missed in part or wholly. Every method shares that error.", "ωB97M-V": 289.1, "PBE0-D3(BJ)": 283.9, "r²SCAN-D4": 271.1, "ωB97M(2)": 295.4, "CCSD(T)": 291.4}], "agreement": {"margin": 4.0, "all methods": {"on_each_member's_sign": {"agree": 4, "disagree": 0}, "on_each_pair's_order": {"agree": 6, "disagree": 0}}, "PBE0-D3(BJ) against ωB97M-V": {"on_each_member's_sign": {"agree": 4, "disagree": 0}, "on_each_pair's_order": {"agree": 6, "disagree": 0}, "mean_difference": -13.4, "mean_absolute_difference_as_percent_of_the_mean_size": 4.7, "mean_absolute_difference_in_changes_between_members_as_percent_of_their_mean_size": 14.7}, "r²SCAN-D4 against ωB97M-V": {"on_each_member's_sign": {"agree": 4, "disagree": 0}, "on_each_pair's_order": {"agree": 6, "disagree": 0}, "mean_difference": -22.7, "mean_absolute_difference_as_percent_of_the_mean_size": 8.0, "mean_absolute_difference_in_changes_between_members_as_percent_of_their_mean_size": 11.8}, "ωB97M(2) against ωB97M-V": {"on_each_member's_sign": {"agree": 4, "disagree": 0}, "on_each_pair's_order": {"agree": 6, "disagree": 0}, "mean_difference": 1.8, "mean_absolute_difference_as_percent_of_the_mean_size": 1.6, "mean_absolute_difference_in_changes_between_members_as_percent_of_their_mean_size": 10.6}, "CCSD(T) against ωB97M-V": {"on_each_member's_sign": {"agree": 4, "disagree": 0}, "on_each_pair's_order": {"agree": 6, "disagree": 0}, "mean_difference": 2.57, "mean_absolute_difference_as_percent_of_the_mean_size": 0.9, "mean_absolute_difference_in_changes_between_members_as_percent_of_their_mean_size": 4.5}}}, {"quantity": "the length of the bond that breaks, in Å", "methods_and_checks": ["Relaxed in PBE0-D3(BJ), in the DFT code. On 33 measured gas-phase bond lengths, PBE0-D3(BJ) is off by a mean of 0.009 Å (0.5%), and passes the marks that were set beforehand."], "members": [{"member": "Mg(SiMe3)2", "PBE0-D3(BJ)": 2.616}, {"member": "Zn(SiMe3)2", "PBE0-D3(BJ)": 2.398}, {"member": "Se(SiMe3)2", "PBE0-D3(BJ)": 2.29}, {"member": "Te(SiMe3)2", "PBE0-D3(BJ)": 2.511}]}]}